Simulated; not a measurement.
{"formula": "CuCr2O4", "space_group": "I4_1/amd", "property": "magnetic ground state among collinear orders", "method": {"name": "r²SCAN+U (U = 1 eV on Cr)", "program": "dft", "known_error": "On oxides and halides with a U in our tests, it told rightly whether a magnet has a net moment or is an antiferromagnet in 158 of 184, missed measured ordered moments by 0.3 μB on average, and gave an order to 10 of 11 that really have none. Its competing phases and elements may have used any of our builds. Put on one zero, their energies agreed within 0.13 meV per atom in nine of ten, but about one magnetic run in fifty ended in another state."}, "notes": ["The moments are spins alone, and a site's is that within a sphere whose radius is about 0.4 of its atom's shortest bond.", "r²SCAN binds monovalent Cu in oxides too weakly against divalent Cu and the metal, by about 0.1 eV for each Cu atom in our test against measurement. So it makes Cu₂O unstable against CuO and Cu, though the real one is stable."], "caution": "Some of these results are doubtful; see the notes after them.", "values": {"magnetic_order": "ferrimagnetic", "kind_of_order_is_decided_in_this_method": true, "net_moment_μB_per_formula_unit": 5.0, "magnetisation_T": 0.82, "site_moments_μB": {"Cu": -0.58, "Cr": 2.4, "O": -0.05}, "list_of_orders": [{"order": "parallel spins on Cr with Cu opposed", "energy_meV_per_magnetic_atom": 0}, {"order": "spins opposed in all of the Cr–Cr pairs at 2.89 Å and none at 3.02 Å", "energy_meV_per_magnetic_atom": 8.3}, {"order": "spins opposed in half of the Cr–Cr pairs at 2.89 Å and none at 3.02 Å", "energy_meV_per_magnetic_atom": 22}, {"order": "spins opposed in 3/4 of the Cr–Cr pairs at 2.89 Å and half at 3.02 Å", "energy_meV_per_magnetic_atom": 23}]}, "measured": ["The measured magnetic order is ferrimagnetic, in a noncollinear pattern of Cu and Cr moments, at 11 K, by neutron diffraction, on a powder (Tomiyasu et al., arXiv:1803.06447, 2018).", "The measured net moment is 0.725 μB per formula unit, at 2 K, by SQUID magnetometry, on a powder (Suchomel et al., arXiv:1206.5760, 2012).", "The measured ordered moment of its Cr atoms is 2.61 μB, the total of its ferrimagnetic and antiferromagnetic components, at 2 K, by neutron diffraction, on a powder (Reehuis et al., 2015).", "The measured ordered moment of its Cu atoms is 0.85 μB, at 2 K, by neutron diffraction, on a powder (Reehuis et al., 2015).", "A real order can be non-collinear, or repeat over a longer distance than any of the few arrangements that are calculated.", "A measured moment includes the orbital part, which a calculation without spin–orbit coupling leaves out.", "An ordered moment that is measured by neutrons includes the orbital part, and in an antiferromagnet is lowered by zero-point fluctuations of the spins, while a calculated one is the spin within a sphere.", "Measured: net moment 0.104 μB/atom (at 2 K, by SQUID magnetometry, on a powder).", "Measured: saturation moment per atom 0.071 μB (tetragonally distorted normal spinel, approximate value).", "Measured: saturation moment per atom 0.071 μB (tetragonally distorted normal spinel)."], "structure": {"origin_choice": 2, "cell": {"a": 6.034, "c": 7.817}, "sites": [["Cu", "4a", 0, 0.75, 0.125], ["Cr", "8d", 0, 0, 0.5], ["O", "16h", 0, 0.0357, 0.2483]], "relaxed_in": "r²SCAN+U (U = 1 eV on Cr)", "starting_structure": "a measured one from the Crystallography Open Database"}, "ground_state": {"method": "r²SCAN+U", "program": "dft", "energy_above_hull_meV_per_atom": 15}, "notes_on_the_results": {"notes": ["By their coarse meshes of k-points, the list's energies can be several meV off.", "In r²SCAN the crystal comes out antiferromagnetic instead.", "Spins are parallel out to 3.02 Å, and opposed in all of the Cr–Cu pairs at 3.30 Å and in all at 3.51 Å.", "This is the lowest state found from 24 collinear starts. The list's distances and energies, per Cu or Cr atom, are from rougher runs with fewer k-points, on the structure relaxed from parallel spins. With the two compared states relaxed and with the full k-points, the best other state whose large spins aren't parallel lies 4.4 meV per Cu or Cr atom higher. The gap depends on the magnetic order: on the k-points of the final runs in r²SCAN+U, an order with opposed spins at +4.4 meV per Cu or Cr atom has a gap about 0.4 eV wider than the given order's. The list leaves out further states, from +16.2 up.", "The electrons with a U may settle in several states, and this is the lowest that a search found in this cell.", "The crystal has moments on Cu, which has no U, and in our tests on such compounds so narrow a gap in r²SCAN+U was typically a seventh of HSE06's."]}}